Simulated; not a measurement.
{"formula": "Sr3Cu3(PO4)4", "space_group": "C2/c", "property": "magnetic ground state among collinear orders", "method": {"name": "r²SCAN+U (U = 3 eV on Cu)", "program": "dft", "known_error": "It can choose the wrong order, or give one to a crystal that really has none, and on three antiferromagnets of divalent Cu in our tests, r²SCAN with a U made the strongest coupling 1.3 to 1.9 times the measured one. Its competing phases and elements may have used one too. Put on one zero, their energies agreed within 0.13 meV per atom in nine of ten, but about one magnetic run in fifty ended in another state."}, "notes": ["The moments are spins alone, and a site's is that within a sphere whose radius is about 0.4 of its atom's shortest bond.", "A label such as Cu1 counts that element's sites, in the structure's order.", "In our tests on ten oxides and oxychlorides of divalent Cu, the gap in r²SCAN with a U missed measured ones by 0.4 eV on average, and was from 1.0 too narrow to 0.4 too wide."], "caution": "Some of these results are doubtful; see the notes after them.", "structure": {"cell": {"a": 18.127, "b": 4.92, "c": 17.339, "beta": 117.19}, "sites": [["Sr", "4e", 0, 0.2173, 0.25], ["Sr", "8f", 0.1521, 0.193, 0.1383], ["Cu", "4c", 0.25, 0.25, 0], ["Cu", "8f", 0.1007, 0.2343, 0.4698], ["P", "8f", 0.0177, 0.2999, 0.6012], ["P", "8f", 0.2197, 0.2439, 0.3806], ["O", "8f", 0.0072, 0.3886, 0.1133], ["O", "8f", 0.0476, 0.1519, 0.6873], ["O", "8f", 0.0639, 0.1917, 0.9697], ["O", "8f", 0.0907, 0.2846, 0.5767], ["O", "8f", 0.135, 0.289, 0.3785], ["O", "8f", 0.2149, 0.0716, 0.5451], ["O", "8f", 0.2185, 0.3229, 0.2958], ["O", "8f", 0.2489, 0.0535, 0.9044]], "relaxed_in": "r²SCAN+U (U = 3 eV on Cu)", "starting_structure": "a calculated one from the Materials Project"}, "values": {"magnetic_order": "antiferromagnetic", "kind_of_order_is_decided_in_this_method": true, "net_moment_μB_per_formula_unit": 0.0, "site_moments_μB": {"Cu1": [0.72, -0.72], "Cu2": [0.74, -0.74], "O1": [0.05, -0.05], "O4": [0.04, -0.04], "O5": [0.04, -0.04], "O8": [0.05, -0.05]}, "list_of_orders": [{"order": "the ground state's order (spins opposed in all of the Cu1–Cu2 pairs at 3.46 Å, all at 3.57 Å, all of the Cu2–Cu2 pairs at 4.82 Å and all at 6.78 Å)", "energy_meV_per_magnetic_atom": -10.0}, {"order": "spins opposed in all of the Cu1–Cu2 pairs at 3.46 Å, all at 3.57 Å, all of the Cu2–Cu2 pairs at 4.82 Å and none at 6.78 Å", "energy_meV_per_magnetic_atom": -10.0}, {"order": "spins opposed in all of the Cu1–Cu2 pairs at 3.46 Å, none at 3.57 Å, half of the Cu2–Cu2 pairs at 4.82 Å and all at 6.78 Å", "energy_meV_per_magnetic_atom": -8.5}, {"order": "parallel spins", "energy_meV_per_magnetic_atom": 0}]}, "ground_state": {"method": "r²SCAN+U", "program": "dft", "energy_above_hull_meV_per_atom": 0}, "notes_on_the_results": {"notes": ["By their coarse meshes of k-points, the list's energies can be several meV off.", "Spins are opposed in all of the Cu1–Cu2 pairs at 3.46 Å and in all at 3.57 Å. The spins form alternating (100) layers, 2.4 to 3.2 Å apart.", "This is the lowest state found from 19 collinear starts. The list's distances and energies, per Cu, are from rougher runs with fewer k-points, on the structure relaxed from parallel spins. With the full k-points, and relaxed only where that promised a gain, this state lies 10.0 meV per Cu below parallel spins. Relaxing this order promised next to no gain, so its structure is the one to which the parallel start relaxed. The list leaves out further states, from −7.8 up.", "The electrons with a U may settle in several states, and this is the lowest that a search found in this cell."]}}